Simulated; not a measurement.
{"formula": "K2FeP2S6", "space_group": "P2_1/c", "property": "a calculation that gave no result", "of": {"calculation": "magnetocrystalline anisotropy", "settings": {"functional": "r2SCAN", "self-consistent": false}}, "method": {"name": "magnetocrystalline anisotropy, for the crystal as relaxed in r²SCAN", "program": "dft"}, "notes": ["The remaining notes are on the crystal's structure and ground state.", "r²SCAN can choose the wrong magnetic order, or give one to a crystal that really has none."], "caution": "The crystal's structure or ground state is in some doubt; see the notes after the results.", "structure": {"cell": {"a": 6.042, "b": 12.295, "c": 8.55, "beta": 121.59}, "sites": [["K", "4e", 0.3224, 0.1885, 0.5377], ["Fe", "2a", 0, 0, 0], ["P", "4e", 0.346, 0.5325, 0.3654], ["S", "4e", 0.0696, 0.0841, 0.7566], ["S", "4e", 0.1984, 0.663, 0.4244], ["S", "4e", 0.4493, 0.0601, 0.2576]], "relaxed_in": "r²SCAN", "starting_structure": "a measured one from the Crystallography Open Database"}, "ground_state": {"method": "r²SCAN", "program": "dft", "energy_above_hull_meV_per_atom": 0, "magnetic_order": "antiferromagnetic"}, "notes_on_the_results": {"notes": ["The anisotropy is not settled, since the spins' response to spin–orbit coupling comes out unstable. An unstable response may be the method's fault, or the calculated collinear order may be no minimum.", "The remaining notes are on the crystal's structure and ground state.", "Without a U, the gap in r²SCAN of a compound with moments on an open d shell can be several times too narrow."]}, "run_times": {"this_calculation": ["r²SCAN single point with force-theorem magnetic anisotropy, stopped by an error, 3 runs (44 atoms, 12 k-points, spin-polarised): 2.5 to 4.3 min each on 16 vCPUs (AMD EPYC), summing to 9.4 min."]}}